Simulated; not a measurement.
{"formula": "Sc4MgRh2Pd", "space_group": "R-3m", "property": "optical response and colour of a metal", "method": {"name": "r²SCAN", "program": "dft", "known_error": "In our tests on 21 metals, its reflectance near 633 nm missed the measured one by 4 percentage points in the median, but by 19 to 28 in copper, TiN and AuAl₂, and in an earlier test by 38 in VN."}, "notes": ["The spectrum is that of independent particles, without local fields or spin–orbit coupling. The free electrons' damping isn't calculated, but taken as 0.1 eV. The transitions between bands are smeared by 0.1 eV, and their lifetimes, which would smooth peaks and dips, are left out.", "A reflectance is a flat surface's at normal incidence, and the colour is that of its mirror reflection in daylight. They and ε are means over polarisations. The film is free-standing and has that mean ε, and the sunlight is AM1.5G. The sphere is far smaller than the wavelength, and a value for a range is a mean over photon energy. The dip is the lowest clear local minimum from 390 to 750 nm, and its place is only rough.", "The lowest plasmon is taken as the first energy at which ε₁ rises through zero with an ε₂ under 2, or under 5 if that zero is sharp. The strongest peak of energy loss can lie far higher. Over 8 eV ε₁ often grazes zero, so the plasmon can be many eV wide, and another zero could have counted. Its energy hasn't been tested against measurement."], "structure": {"cell": {"a": 4.662, "c": 22.959}, "sites": [["Sc", "6c", 0, 0, 0.129], ["Sc", "6c", 0, 0, 0.3797], ["Mg", "3a", 0, 0, 0], ["Rh", "6c", 0, 0, 0.2521], ["Pd", "3b", 0, 0, 0.5]], "relaxed_in": "r²SCAN", "starting_structure": "a calculated one from the Alexandria database"}, "values": {"unscreened_plasma_energy_of_free_electrons_eV": 3.92, "least_unscreened_plasma_energy_over_polarisations_eV": 3.59, "polarisation_of_plasmon_and_onset": "across c", "lowest_plasmon_eV": 12.53, "interband_onset_eV": null, "reflectance_percent": {"450 nm": 34, "550 nm": 42, "633 nm": 44, "650 nm": 45}, "permittivity_at_633_nm": {"ε1": -0.32, "ε2": 11}, "dip_in_reflectance": {"wavelength_nm": 470, "reflectance_percent": 33}, "interband_ε2": {"0.5 eV": 64, "0.75 eV": 70, "1 eV": 32, "1.25 eV": 16, "1.5 eV": 12, "2 eV": 11, "3 eV": 11, "5 eV": 11}, "plasmonic_quality_−ε1/ε2_at_633_nm": 0.03, "colour_CIELAB": {"L*": 70, "a*": 2, "b*": 9, "C*": 9}, "sunlight_absorbed_by_an_opaque_piece_percent": 44, "daylight_through_a_10_nm_film_percent": 41, "width_of_hyperbolic_range_eV": 0.0, "absorption_of_a_small_sphere_in_water_um2_per_um3": {"400 to 700 nm": 19, "700 to 1350 nm": 8.2}, "mean_interband_ε2_from_800_to_2500_nm": 38}, "ground_state": {"method": "r²SCAN", "program": "dft", "energy_above_hull_meV_per_atom": 50, "magnetic_order": "none"}, "notes_on_the_results": {"notes": ["The free electrons' plasma energy is 3.92 eV (4.1 across c and 3.6 along c). The plasmon is given for light polarised across c, where the crystal conducts best. That polarisation's ε₁ first rises through zero at 1.95 eV, but with an ε₂ of 11 that is too damped to count as a plasmon. The lowest zero that is sharp, or has little loss, is the plasmon at 12.53 eV.", "Up to 8 eV, the mean ε₂ of the transitions between bands has local peaks of 13 at 3.8 eV and 3.7 at 7.6 eV. For light polarised across c, the ε₂ of the transitions between bands is already over 1 at 0.3 eV, the lowest energy that is looked at, so no onset is given. A clear window, in which it stays under 1 just above the plasmon, is looked for only where the plasmon lies under 5 eV.", "At 633 nm, depending on the polarisation, it reflects 43% across c and 47% along c, a contrast of 4 points.", "Between 0.5 and 5 eV, a small sphere of it in water absorbs with its most prominent peak at 2.38 eV, where its cross-section for each volume is 23 μm² per μm³ and ε is −0.26 + 9.6i for the polarisation that absorbs most. By 5 eV that cross-section has risen further, to 47. The sphere's plasmon needs ε₁ near −3.5 and a small ε₂.", "From 4.33 eV to 4.58 eV, ε₁ is negative for one polarisation and positive for another, and that is the widest of several such stretches. But to count as hyperbolic it has to be larger in size than ε₂ in both, and no such range is 0.05 eV wide. Within that stretch it comes nearest at 4.42 eV, where ε is −0.45 + 12i across c and 0.39 + 11i along c."]}, "run_times": {"this_property": ["r²SCAN single point with independent-particle optics (8 atoms, 500 k-points, 132 bands, k·p interpolation between the k-points): 84 s on 4 vCPUs (AMD EPYC)."]}}